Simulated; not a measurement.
{"about": "The threshold displacement energy is the least kinetic energy that one atom of a crystal has to be given for a defect to be left behind. It decides which ions and electrons damage the crystal in plasma etching, ion implantation and electron microscopy, and it depends strongly on the direction of the kick.", "case": "O, bonded to 2 Si, in SiO2 (α-quartz structure), kicked in one direction (about 3° off [0 0 0 −1], 45° from pointing at a bonded neighbour)", "series": ["Displacing O, bonded to 2 Si, in SiO2 (α-quartz structure), as the kick's direction (indexed in hexagonal axes) changes", "Displacing an atom X, bonded to 2 A, in crystals AX2 of the α-quartz structure, with the kick's direction fixed (about 3° off [0 0 0 −1], 45° from pointing at a bonded neighbour), as the crystal changes"], "method": "Born–Oppenheimer molecular dynamics in r²SCAN, in VASP (plane waves to 400 eV, the PAW files Si_GW, O_GW_new, the Γ point alone, no spin, and Gaussian smearing of 0.1 eV), in a cell of 180 atoms at the lattice constants of r²SCAN. One atom of the relaxed crystal is given the kick, and our own velocity Verlet integrator moves the atoms on VASP's forces. Friction on the half of the atoms that lie farthest from the kick stands in for the rest of the crystal. A trajectory ends once every atom is back on a site of its own element, though not necessarily its first one, or once the damage has stopped changing. What is left is then relaxed, and counts as damage if an atom is still out of place and the cell lies over 0.5 eV above the perfect one. The kick is raised in strides of 20%, or more while no atom gets far, and the first stride that leaves damage is halved. Where an atom first went over 1.8 bonds and came back, at under two thirds of the threshold, the kicks 9.5% on either side are tried too. In this direction the damage was watched three times as long as in others, since that of one kick had healed, or seemed to change, after the usual time.", "limits": "The nuclei are classical and start at rest, with no thermal or zero-point motion, which would blur the threshold. The electrons stay in their lowest state without spin, so excited states and doping play no part. The cell as a whole is neutral, though a vacancy and an interstitial in it can take opposite charges. Damage counts as lasting if it's still there at the end, however small the barrier to its healing, so much of it may not survive at room temperature. A stronger kick doesn't always leave more damage, and a narrow window of damage can be missed between the kicks that were tried, or below them.", "tests_of_the_method": "The cell's size, the friction and the rules for ending a trajectory were tested without DFT, on 180 thresholds in eight classical models of Si, diamond, SiC, GaN, CdTe, quartz and MgO, against longer runs in cells of about 4,000 atoms with no friction, and with the damage relaxed in both. Of the thresholds for any damage, 60% were the same and 86% within 20%, but 8% differed by over a factor of 1.5, and those for a vacancy and an interstitial did about as well. In the same models a search in steps of 9.5% found a lower window of damage in a tenth of the cases, a median 30% lower. The PAW files' errors at short range are from two free atoms' energy in r²SCAN, in VASP at 400 eV, less that with all electrons, in PySCF. Of 24 relaxed vacancy–interstitial pairs that were drawn at random (in Al2O3, AlN, GaAs, Ge, MgO, Si3N4, SiC, SiGe, SiO2), and run for 0.5 ps at about 250 K, 24 lasted. ", "lab_check": "In oxides this method missed its check against measurements. It sets r²SCAN's least threshold for a vacancy and an interstitial, over 10 to 16 directions, against one study's least threshold for each atom, as measured by irradiation with electrons: Al in Al2O3, 16.4 against 18 eV (−9%, Radiation Effects 74, 181 (1983)); O in Al2O3, 21.6 against 76 eV (−72%, Radiation Effects 74, 181 (1983)); O in MgO, 19.7 against 49 eV (−60%, J. Chem. Phys. 90, 807 (1989)). Other measurements for O in Al2O3 run from 40 to 90 eV. The median error is 60%, against a pass mark of 25%. Of the 3 pairs whose measured values differ by a factor of 1.5 or more, 3 are in the right order, against a mark of 80%, and the error in their log ratios is 81% of those ratios' size, against a mark of 50%. That is 3 of the 6 atoms that were planned, and the rest were left out for their cost and their little use in chips. Our damage may be among any element and has to last only a picosecond or less, whereas a measurement is put down to one element, and sees only defects that last far longer. The cause of the miss isn't known. These lowest pairs were each run for 0.5 ps at about 280 K and at 890 K. That of O in Al2O3 healed in one of its two runs, but the next lowest, at 23.7 eV, lasted, as did the other two.", "crystal_in_r²SCAN": {"name": "SiO2 (α-quartz structure)", "axes_in_which_directions_are_indexed_Å": {"a": [4.908, 0.0, 0.0], "b": [-2.454, 4.25, 0.0], "c": [0.0, 0.0, 5.402]}, "volume_per_atom_Å³": 12.52, "masses_Da": {"Si": 28.08, "O": 16.0}, "shortest_distance_between_the_supercell's_images_Å": 14.1, "the_struck_atom's_bonds_Å": {"Si": [1.62, 1.62]}, "the_struck_atom's_Bader_charge": -1.61, "mean_Bader_charges": {"Si": 3.23, "O": -1.62}}, "direction": {"name": "about 3° off [0 0 0 −1], 45° from pointing at a bonded neighbour", "unit_vector": [0.024, 0.047, -0.999], "atoms_near_its_line": [{"element": "Si", "ahead_Å": 1.13, "aside_Å": 1.16}, {"element": "O", "ahead_Å": 2.31, "aside_Å": 1.29}, {"element": "Si", "ahead_Å": 4.85, "aside_Å": 1.24}]}, "threshold_displacement_energy_in_r²SCAN": {"for_any_lasting_damage": {"eV": 19.7, "between_eV": [18.8, 20.6]}, "for_a_vacancy_and_an_interstitial": {"eV": 21.6, "between_eV": [20.6, 22.6]}, "about": "Each is the middle of the two kicks that it lies between. The second needs an empty site: one that is left over when as many sites as possible are each given an atom of their own, within 0.8 of their shortest bond, or 0.65 for an atom of another element that has a nearer site. In this open network, an atom with up to four neighbours also fills its first site while it keeps half of them, and has no bond to its own element. And a left-over site with up to four neighbours counts as empty only if the changes in all the atoms' coordination numbers, taken without sign and with 2 more for each bond between anions, add up to more than its own number of neighbours. Otherwise the network is taken to have only switched bonds. The second is usually sought up to three times the first, or 153 eV. The first also counts switched bonds and swapped atoms, if they cost over 0.5 eV. Either counts damage among any of the crystal's elements, and not only the struck one."}, "kicks_tried_in_r²SCAN": [{"kick_eV": 11.9, "outcome": "no damage: the crystal healed", "farthest_move_of_the_struck_atom_Å": 1.8, "most_kinetic_energy_of_another_atom_eV": 1.2, "fs": 140, "steps": 57, "drift_in_energy_as_percent_of_the_kick": 1.8}, {"kick_eV": 14.3, "outcome": "no damage: the crystal healed", "farthest_move_of_the_struck_atom_Å": 2.07, "most_kinetic_energy_of_another_atom_eV": 1.6, "fs": 111, "steps": 48, "drift_in_energy_as_percent_of_the_kick": 1.5}, {"kick_eV": 17.2, "outcome": "no damage: the crystal healed", "farthest_move_of_the_struck_atom_Å": 2.51, "most_kinetic_energy_of_another_atom_eV": 1.8, "fs": 174, "steps": 73, "drift_in_energy_as_percent_of_the_kick": 2.6}, {"kick_eV": 18.8, "outcome": "no damage: the crystal healed", "farthest_move_of_the_struck_atom_Å": 2.95, "most_kinetic_energy_of_another_atom_eV": 1.7, "fs": 236, "steps": 101, "drift_in_energy_as_percent_of_the_kick": 2.2}, {"kick_eV": 20.6, "outcome": "damage with no empty site (atoms between sites or sharing one: 2 O and 3 Si; atoms that are shifted, but keep their neighbours: 2 O)", "farthest_move_of_the_struck_atom_Å": 4.87, "most_kinetic_energy_of_another_atom_eV": 1.6, "stored_energy_eV": 5.85, "fs": 1359, "steps": 384, "drift_in_energy_as_percent_of_the_kick": 0.1}, {"kick_eV": 22.6, "outcome": "damage (empty sites: 1 O; atoms between sites or sharing one: 2 O)", "farthest_move_of_the_struck_atom_Å": 5.43, "most_kinetic_energy_of_another_atom_eV": 1.7, "stored_energy_eV": 7.77, "fs": 1206, "steps": 359, "drift_in_energy_as_percent_of_the_kick": -0.2}, {"kick_eV": 24.8, "outcome": "damage (empty sites: 1 O; atoms between sites or sharing one: 2 O)", "farthest_move_of_the_struck_atom_Å": 5.16, "most_kinetic_energy_of_another_atom_eV": 2.5, "stored_energy_eV": 7.52, "fs": 770, "steps": 246, "drift_in_energy_as_percent_of_the_kick": 0.8}], "course_of_the_weakest_damaging_kick_in_r²SCAN": {"kick_eV": 20.6, "columns": ["fs", "the struck atom's distance from its site, Å", "its kinetic energy, eV", "the cell's potential energy, eV"], "rows": [[2.9, 0.45, 17.83, 2.71], [3.67, 0.56, 16.52, 3.91], [6.14, 0.88, 14.05, 5.3], [8.76, 1.19, 12.93, 5.63], [12.53, 1.61, 9.93, 8.41], [19.43, 2.22, 5.73, 11.45], [28.74, 2.85, 2.96, 14.09], [43.43, 3.42, 0.53, 15.76], [61.92, 3.49, 0.06, 16.54], [95.67, 3.34, 0.39, 13.96], [140.51, 3.33, 0.32, 14.35], [207.79, 3.28, 0.23, 13.23], [312.79, 3.35, 0.14, 11.82], [470.29, 3.85, 0.12, 10.59], [702.78, 4.7, 0.13, 8.46], [1051.52, 4.86, 0.03, 6.64]], "highest_potential_energy": {"eV": 16.55, "as_percent_of_the_kick": 80, "fs": 58.2, "the_struck_atom's_distance_from_its_site_Å": 3.49}, "most_kinetic_energy_of_another_atom": {"element": "Si", "eV": 1.61, "fs": 8.8}, "closest_approaches_Å": {"O–O": 1.83, "O–Si": 1.32, "Si–Si": 2.44}, "error_of_the_PAW_files_for_two_free_atoms_that_close_as_percent_of_the_kick": {"O–Si": 0.4}}, "what_it_leaves_in_r²SCAN": {"kick_eV": 20.6, "the_struck_atom_ends": "between sites, 4.8 Å from its start", "empty_sites": [], "atoms_out_of_place": 7, "the_six_that_moved_most": [{"atom": "the struck O (number 3)", "moved_Å": 4.77, "nearest_site": "O", "from_that_site_Å": 1.47, "neighbours_Å": [["Si", 1.58], ["Si", 1.76]]}, {"atom": "another Si (number 127)", "moved_Å": 1.47, "nearest_site": "Si", "from_that_site_Å": 1.47, "neighbours_Å": [["O", 1.59], ["O", 1.59], ["O", 1.59], ["O", 1.83]]}, {"atom": "another Si (number 9)", "moved_Å": 1.4, "nearest_site": "O", "from_that_site_Å": 1.26, "neighbours_Å": [["O", 1.62], ["O", 1.63], ["O", 1.64], ["O", 1.66]]}, {"atom": "another Si (number 10)", "moved_Å": 1.15, "nearest_site": "Si", "from_that_site_Å": 1.15, "neighbours_Å": [["O", 1.58], ["O", 1.63], ["O", 1.64], ["O", 1.65], ["Si", 2.77]]}, {"atom": "another O (number 50)", "moved_Å": 0.88, "nearest_site": "O", "from_that_site_Å": 0.88, "neighbours_Å": [["Si", 1.57], ["Si", 1.67]], "note": "It keeps the neighbours that it started with."}, {"atom": "another O (number 84)", "moved_Å": 0.84, "nearest_site": "O", "from_that_site_Å": 0.84, "neighbours_Å": [["Si", 1.63], ["Si", 1.66]]}], "atoms_that_took_a_like_atom's_site": 0, "stored_energy_eV": 5.85, "stored_as_percent_of_the_kick": 28}, "what_the_weakest_kick_that_empties_a_site_leaves_in_r²SCAN": {"kick_eV": 22.6, "the_struck_atom_ends": "sharing a site of O with an atom of O, 5.4 Å from its start", "empty_sites": [{"element": "O", "from_the_struck_atom's_site_Å": 0.0}], "atoms_out_of_place": 2, "those_atoms": [{"atom": "the struck O (number 3)", "moved_Å": 5.35, "nearest_site": "O", "from_that_site_Å": 0.84, "from_the_nearest_empty_site_or_its_periodic_image_Å": 5.35, "shares_that_site_with_number": 70, "neighbours_Å": [["O", 1.45], ["Si", 1.66]]}, {"atom": "another O (number 70)", "moved_Å": 0.71, "nearest_site": "O", "from_that_site_Å": 0.71, "from_the_nearest_empty_site_or_its_periodic_image_Å": 4.79, "shares_that_site_with_number": 3, "neighbours_Å": [["O", 1.45], ["Si", 1.65]]}], "atoms_that_took_a_like_atom's_site": 0, "stored_energy_eV": 7.77, "stored_as_percent_of_the_kick": 34}, "energies_by_method": {"about": "Single points in VASP, without spin, on the r²SCAN structures from the kick of 20.6 eV, each less the perfect cell's energy in the same method. They show how far the methods agree on the energies behind the threshold, and aren't thresholds themselves.", "potential_energy_of_its_highest_frame": {"r²SCAN": {"eV": 16.55}, "PBEsol": {"eV": 15.13, "percent_over_r²SCAN": -8.6}, "RPBE": {"eV": 15.36, "percent_over_r²SCAN": -7.2}, "HSE06": {"eV": 17.24, "percent_over_r²SCAN": 4.2}, "with_other_settings": {"r²SCAN on four k-points": {"eV": 16.55, "percent_over_r²SCAN": 0.0}, "r²SCAN at 900 eV, with the PAW files Si_GW, O_h_GW": {"eV": 16.57, "percent_over_r²SCAN": 0.1}}, "the_methods_agree_on_its_sign": true}, "energy_stored_in_the_relaxed_damage": {"r²SCAN": {"eV": 5.85}, "PBEsol": {"eV": 5.61, "percent_over_r²SCAN": -4.2}, "RPBE": {"eV": 6.27, "percent_over_r²SCAN": 7.1}, "HSE06": {"eV": 6.4, "percent_over_r²SCAN": 9.3}, "with_other_settings": {"r²SCAN on four k-points": {"eV": 5.85, "percent_over_r²SCAN": 0.0}, "r²SCAN at 900 eV, with the PAW files Si_GW, O_h_GW": {"eV": 6.17, "percent_over_r²SCAN": 5.4}}, "the_methods_agree_on_its_sign": true}, "spin": "In r²SCAN, a start from parallel moments on the atoms around the damage finds no lower state with spin."}, "projectiles_from_r²SCAN's_threshold_for_any_damage": {"about": "The least energy with which each could hand a free atom of this element 19.7 eV, in one head-on collision. These aren't a real ion's thresholds: it loses energy on its way in and pushes on several atoms at once, but in a compound can hand on more by way of another element's atom.", "ions_eV": {"H": 88.3, "He": 30.8, "B": 20.5, "F": 19.8, "Ar": 24.1, "As": 34.0, "Xe": 50.9}, "electron_keV": 128.0}, "doubts": ["Some of these results are doubtful; see the notes after them."], "structures": {"about": "Lengths are in Å, positions are Cartesian, and atoms are counted from 0.", "primitive_cell": {"symbols": ["Si", "Si", "Si", "O", "O", "O", "O", "O", "O"], "cell": [[4.9076, 0.0, 0.0], [-2.4538, 4.2501, 0.0], [0.0, 0.0, 5.4025]], "positions": [[2.2936, 0.0, 3.6016], [3.7608, 1.9863, 1.8008], [1.307, 2.2638, 0.0], [-1.0976, 3.095, 2.9776], [0.3223, 1.752, 1.1768], [0.7753, 3.6532, 4.7784], [3.2291, 0.5969, 2.4248], [1.3562, 1.1551, 4.2256], [2.7761, 2.4981, 0.624]]}, "struck_atom_of_the_primitive_cell": 3, "supercell_in_primitive_vectors": [[-1, -3, 1], [3, 1, -1], [0, 2, 2]], "struck_atom_of_the_supercell": {"number": 3, "starts_at": [3.805, -5.407, 8.384]}, "supercell_after_the_kick_of_20.6_eV": {"symbols": ["Si", "Si", "Si", "O", "O", "O", "O", "O", "O", "Si", "Si", "Si", "O", "O", "O", "O", "O", "O", "Si", "Si", "Si", "O", "O", "O", "O", "O", "O", "Si", "Si", "Si", "O", "O", "O", "O", "O", "O", "Si", "Si", "Si", "O", "O", "O", "O", "O", "O", "Si", "Si", "Si", "O", "O", "O", "O", "O", "O", "Si", "Si", "Si", "O", "O", "O", "O", "O", "O", "Si", "Si", "Si", "O", "O", "O", "O", "O", "O", "Si", "Si", "Si", "O", "O", "O", "O", "O", "O", "Si", "Si", "Si", "O", "O", "O", "O", "O", "O", "Si", "Si", "Si", "O", "O", "O", "O", "O", "O", "Si", "Si", "Si", "O", "O", "O", "O", "O", "O", "Si", "Si", "Si", "O", "O", "O", "O", "O", "O", "Si", "Si", "Si", "O", "O", "O", "O", "O", "O", "Si", "Si", "Si", "O", "O", "O", "O", "O", "O", "Si", "Si", "Si", "O", "O", "O", "O", "O", "O", "Si", "Si", "Si", "O", "O", "O", "O", "O", "O", "Si", "Si", "Si", "O", "O", "O", "O", "O", "O", "Si", "Si", "Si", "O", "O", "O", "O", "O", "O", "Si", "Si", "Si", "O", "O", "O", "O", "O", "O"], "cell": [[2.4538, -12.7503, 5.4025], [12.269, 4.2501, -5.4025], [-4.9076, 8.5002, 10.8049]], "positions": [[7.26, -8.39, 9.08], [8.6, -6.48, 7.2], [6.09, -6.56, 5.35], [6.22, -3.47, 4.76], [5.2, -7.47, 6.4], [6.11, -4.43, 9.99], [8.27, -7.89, 7.92], [6.4, -7.11, 9.58], [7.46, -6.13, 6.1], [5.67, -3.2, 9.0], [6.26, -2.83, 6.2], [3.74, -1.89, 5.52], [1.29, -1.16, 8.55], [2.78, -2.39, 6.73], [3.2, -0.5, 10.26], [5.79, -3.75, 7.48], [4.15, -2.85, 9.49], [5.2, -1.57, 6.17], [4.71, -4.29, 14.38], [6.2, -2.27, 12.68], [3.79, -1.92, 10.77], [1.58, -1.31, 13.7], [2.7, -2.68, 11.7], [3.38, -0.62, 15.52], [5.68, -3.7, 13.22], [3.8, -3.15, 15.07], [5.15, -1.65, 11.62], [2.35, 0.01, 3.66], [3.84, 2.05, 1.91], [1.34, 2.18, 0.09], [-1.27, 2.94, 2.96], [0.29, 1.65, 1.18], [0.63, 3.56, 4.77], [3.34, 0.66, 2.55], [1.27, 1.11, 4.16], [2.77, 2.47, 0.74], [2.22, 0.05, 9.09], [3.68, 1.95, 7.16], [1.23, 2.18, 5.37], [-1.0, 3.22, 8.3], [0.3, 1.65, 6.59], [0.84, 3.73, 10.14], [3.12, 0.61, 7.86], [1.28, 1.2, 9.71], [2.72, 2.44, 5.94], [2.47, -0.1, 14.3], [3.78, 2.03, 12.61], [1.29, 2.35, 10.85], [-1.18, 3.4, 13.72], [0.32, 1.9, 12.06], [0.17, 3.03, 15.64], [3.36, 0.56, 13.14], [1.47, 1.0, 14.88], [2.79, 2.54, 11.44], [-0.02, 4.35, 8.91], [1.35, 6.33, 7.06], [-1.18, 6.45, 5.33], [-3.51, 7.35, 8.44], [-2.09, 5.97, 6.57], [-1.68, 7.97, 10.27], [0.97, 4.89, 7.73], [-0.93, 5.56, 9.51], [0.31, 6.69, 5.88], [-0.03, 4.36, 14.64], [1.29, 6.25, 12.68], [-1.06, 6.55, 10.79], [-3.34, 7.27, 13.81], [-2.08, 5.91, 11.87], [-1.71, 8.02, 15.74], [0.7, 4.87, 13.22], [-1.15, 5.47, 15.19], [0.37, 6.84, 11.47], [9.72, -4.25, 3.56], [11.08, -2.27, 1.76], [8.64, -2.05, 0.03], [6.25, -1.09, 3.02], [7.69, -2.47, 1.27], [8.27, -0.52, 4.7], [10.58, -3.71, 2.3], [8.93, -3.01, 4.19], [10.12, -1.73, 0.59], [9.69, -4.24, 9.01], [11.17, -2.23, 7.22], [8.81, -1.89, 5.35], [6.45, -1.73, 8.98], [7.79, -2.36, 6.51], [8.31, -0.55, 10.3], [10.6, -3.61, 7.83], [8.83, -3.09, 9.73], [10.25, -1.64, 6.04], [7.25, 0.04, 3.59], [8.73, 1.96, 1.77], [6.29, 2.25, 0.0], [3.84, 3.22, 3.04], [5.28, 1.86, 1.22], [5.67, 3.7, 4.89], [8.14, 0.58, 2.35], [6.38, 1.25, 4.24], [7.78, 2.47, 0.57], [7.18, -0.28, 9.18], [8.62, 1.79, 7.31], [6.2, 2.28, 5.48], [3.74, 3.12, 8.28], [5.15, 1.68, 6.55], [5.77, 3.48, 9.94], [7.96, 0.43, 7.91], [6.15, 0.85, 9.73], [7.6, 2.51, 6.27], [7.2, -0.06, 14.46], [8.59, 1.84, 12.57], [6.2, 2.14, 10.72], [3.82, 3.08, 13.84], [5.26, 1.87, 12.0], [5.83, 3.66, 15.49], [8.08, 0.44, 13.19], [6.26, 1.12, 15.02], [7.71, 2.36, 11.31], [4.72, 4.21, 8.95], [6.2, 6.33, 7.23], [3.9, 6.86, 5.26], [1.27, 7.4, 8.27], [2.81, 6.41, 6.38], [3.18, 7.79, 10.12], [5.56, 4.96, 7.79], [3.79, 5.25, 9.76], [5.33, 6.96, 6.02], [14.42, -4.41, 3.57], [15.9, -3.44, 0.93], [13.5, -2.12, -0.08], [11.13, -1.18, 2.95], [12.57, -2.5, 1.17], [13.0, -0.65, 4.74], [15.39, -4.01, 2.33], [13.57, -3.16, 4.13], [15.04, -2.2, 0.43], [12.07, -0.02, 3.58], [13.57, 2.04, 1.91], [11.2, 2.3, 0.04], [8.77, 3.07, 2.94], [10.21, 1.71, 1.17], [10.48, 3.56, 4.91], [13.01, 0.61, 2.42], [11.13, 1.11, 4.22], [12.63, 2.62, 0.72], [12.16, 0.01, 9.03], [13.61, 1.87, 7.12], [11.02, 2.15, 5.46], [9.0, 2.87, 8.5], [10.02, 1.5, 6.56], [10.62, 3.79, 10.47], [13.12, 0.5, 7.82], [11.25, 1.27, 9.58], [12.46, 2.42, 6.14], [9.63, 4.21, 3.69], [11.14, 6.24, 1.85], [8.68, 6.51, -0.03], [6.23, 7.44, 2.91], [7.58, 6.09, 1.08], [8.18, 7.82, 4.72], [10.62, 4.91, 2.61], [8.62, 5.3, 4.31], [10.13, 6.66, 0.66], [9.64, 4.24, 9.02], [11.13, 6.43, 7.31], [8.66, 6.46, 5.44], [6.26, 7.4, 8.45], [7.68, 6.04, 6.67], [8.23, 7.83, 10.15], [10.66, 4.99, 8.05], [8.49, 5.2, 9.6], [10.14, 6.65, 6.04], [7.28, 8.51, 9.02], [8.8, 10.43, 7.23], [6.29, 10.77, 5.51], [3.82, 11.48, 8.54], [5.2, 10.27, 6.6], [5.72, 12.19, 10.25], [8.22, 9.04, 7.82], [6.44, 9.72, 9.66], [7.73, 11.03, 6.18]]}}, "notes_on_the_results": {"doubts": ["At 20.6 eV a site of O is left over, but counts as switched bonds since nearly every atom keeps its usual number of neighbours, so the threshold for a vacancy may rest on our rule for an empty site."]}, "run_times": ["r²SCAN relaxation of the crystal's own cell in VASP (9 atoms): 445 s on 16 vCPUs (AMD EPYC).", "r²SCAN relaxation in VASP (180 atoms): 1,150 s on 32 vCPUs (AMD EPYC).", "a leg of a r²SCAN trajectory in VASP, 29 runs (180 atoms): 552 to 4,059 s each on 32 vCPUs (AMD EPYC, Intel Xeon).", "r²SCAN relaxation after a trajectory, in VASP, 3 runs (180 atoms): 296 to 1,283 s each on 32 vCPUs (AMD EPYC).", "single points in VASP (r²SCAN, PBEsol, RPBE), 3 runs (180 atoms): 288 to 772 s each on 32 vCPUs (AMD EPYC).", "single point in VASP (r²SCAN), 7 runs (180 atoms): 285 to 1,058 s each on 32 vCPUs (AMD EPYC, Intel Xeon).", "single points in VASP (r²SCAN, HSE06), 3 runs (180 atoms): 1,584 to 1,919 s each on 32 vCPUs (AMD EPYC, Intel Xeon).", "r²SCAN single point in VASP, with Bader's charges by critic2 (180 atoms): 228 s on 32 vCPUs (Intel Xeon)."]}